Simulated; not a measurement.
{"material": "I4/mmm TiH₂(101) on I4₁md NbAs(103)", "family": "joints between two conductors", "design": {"substrate": "NbAs", "film": "TiH2", "fit": 1}, "method": "One abrupt interface between two stoichiometric slabs in vacuum, at 0 K, with the film strained to the substrate. Indices are on the axes of each space group's standard setting. Each crystal was relaxed beforehand in r²SCAN+rVV10 in VASP. The learned potential PET-MAD ranked its faces and endings, and with D3 chose the arrangement, and but for magnetic metals and some other magnets set the film's thinning and inner displacements and each slab's far face, which DFT holds as they are. r²SCAN+rVV10 in our DFT code (PAW, 480 eV, dipole correction) relaxed up to 6 Å on each side of the interface, and the same atoms of each slab alone, for up to three pairs of endings. The values are those of the pair with the highest work of separation less the cost of its two cuts, which is the potential's less what the bare slabs gain in DFT.", "check_against_measurements": {"summary": "The works were compared with published values for 30 pairs. The 6 pairs of solid elements, whose values rest on estimated surface energies, were 0.27 J/m² off (root mean square), but the 24 of a metal on a carbide, nitride or boride, mostly measured as liquid drops and then raised by 28% (the median by which the solid metals' calculated surface energies exceed their liquids' measured surface tensions), were 1.3 J/m² too high on average, and their differences hardly beat predicting none (1.15 against 1.26 J/m²). The work functions of 41 faces, nearly all of elements, were 0.31 eV off, and 0.11 eV too low on average. Works between other compounds, and the distance, are unchecked. About a fifth of the library was added after this comparison: most of its magnets, ordered alloys and semimetals, every crystal of over 24 atoms, and those with Pr, Nd or a noble gas.", "properties": {"work of separation": {"bar": "missed, with an error in a change of 1.18 J/m², against a bar of 0.45 and 1.44 for predicting no change", "least_change_taken_as_resolved": "1.45 J/m²"}, "contact potential": {"bar": "missed, with an error in a change of 0.41 eV, against a bar of 0.30 and 0.82 for predicting no change", "least_change_taken_as_resolved": "0.45 eV"}}}, "warnings": ["Nothing tests how far the two crystals would react in time, or whether this interface could be grown. Other faces, endings or oxygen contents can give very different values."], "caution": "Some of these results are doubtful; see the notes after them.", "substrate": {"formula": "NbAs", "space_group": "I4_1md", "lattice_lengths_A": [3.454, 3.454, 11.718], "face": "(103)", "cells_in_the_ending": 1, "outer_planes_before_relaxing": "As, NbAs at 0.7 Å, Nb at 1.3 Å, As at 2.6 Å", "on_the_relaxed_bare_face": "each element's outermost atom lies at a depth of 0.0 Å for As and 0.8 Å for Nb", "bare_work_function_eV": 4.91}, "film": {"formula": "TiH2", "space_group": "I4/mmm", "lattice_lengths_A": [3.194, 3.194, 4.168], "face": "(101)", "cells_in_the_ending": 1, "outer_planes_before_relaxing": "H, Ti at 0.6 Å, H at 1.3 Å, H at 2.5 Å", "on_the_relaxed_bare_face": "each element's outermost atom lies at a depth of 0.0 Å for H and 0.8 Å for Ti", "note": "The lattice lengths are the unstrained crystal's, and the bare levels the strained film's.", "bare_work_function_eV": 4.17}, "fit": "13 cells of TiH₂(101) on 4 of NbAs(103), with [3-1-3] along [3-1-1], in 108.0 Å² and 236 atoms; the film is strained by +1.0% and −1.8% in the plane and +0.3% along its normal", "values": {"work_of_separation_J_per_m2": 1.84, "shortest_distance_across_A": 2.0, "contact_potential_eV": -0.73}, "standard_errors": {}, "definitions": {"work_of_separation_J_per_m2": "The energy to part the interface into two relaxed slabs, with the film still strained.", "shortest_distance_across_A": "The shortest distance between an atom of the substrate and one of the film.", "contact_potential_eV": "The film's work function less the substrate's, on the bare faces that join."}, "search": ["the learned potential PET-MAD, with D3's dispersion, relaxed 32 placings, and has a work of separation of 2.05 J/m² for this one", "NbAs ends, before relaxing and in one cell of its face, in As, NbAs at 0.7 Å, Nb at 1.3 Å, As at 2.6 Å", "TiH₂ ends, before relaxing and in one cell of its face, in H, Ti at 0.6 Å, H at 1.3 Å, H at 2.5 Å"], "other_endings": [], "bonding": "shortest distance across 2.00 Å (H–Nb, the film's atom first); contacts within 1.17 times their covalent radii and 0.7 Å of both atoms' shortest: H–Nb 3.7 per nm² at 2.00–2.04 Å, Ti–As 16.7 per nm² at 2.44–3.08 Å, Ti–Nb 1.9 per nm² at 3.34–3.35 Å", "structure": {"cell_A": [[1.727, 7.821, 0.0], [-13.814, 0.0, 0.0], [0.0, 0.0, 35.84]], "symbols": "Nb Nb As As Nb Nb As As Nb Nb As As Nb Nb As As Nb Nb As As Nb Nb As As Nb Nb As As Nb Nb As As Nb Nb As As Nb Nb As As Nb Nb As As Nb Nb As As Nb Nb As As Nb Nb As As Nb Nb As As Nb Nb As As Nb Nb As As Nb Nb As As Nb Nb As As Nb Nb As As H Ti H H Ti H H Ti H H Ti H H Ti H H Ti H H Ti H H Ti H H Ti H H Ti H H Ti H H Ti H H Ti H H Ti H H Ti H H Ti H H Ti H H Ti H H Ti H H Ti H H Ti H H Ti H H Ti H H Ti H H Ti H H Ti H H Ti H H Ti H H Ti H H Ti H H Ti H H Ti H H Ti H H Ti H H Ti H H Ti H H Ti H H Ti H H Ti H H Ti H H Ti H H Ti H H Ti H H Ti H H Ti H H Ti H H Ti H H Ti H H Ti H H Ti H H Ti H H Ti H", "substrate_atoms": 80, "positions_from_the_learned_potential_A": [[-8.63, 4.56, 7.41], [-10.36, 0.25, 7.7], [-10.36, 2.66, 7.1], [-10.36, 6.28, 8.13], [-8.63, 2.44, 9.28], [-8.63, 5.71, 10.08], [-10.36, 0.56, 10.15], [-10.36, 3.82, 10.74], [-8.63, 0.08, 12.04], [-8.63, 3.42, 12.69], [-8.63, 6.04, 12.7], [-10.36, 1.56, 13.34], [-10.35, 5.63, 14.63], [-8.64, 1.12, 15.29], [-8.64, 3.73, 15.28], [-8.63, 7.08, 15.94], [-10.35, 3.33, 17.22], [-10.37, 6.66, 17.86], [-8.69, 1.39, 17.91], [-8.6, 4.85, 18.4], [-5.18, 4.56, 7.41], [-6.91, 0.25, 7.7], [-6.91, 2.66, 7.1], [-6.91, 6.28, 8.13], [-5.18, 2.44, 9.28], [-5.18, 5.71, 10.08], [-6.91, 0.56, 10.15], [-6.91, 3.82, 10.74], [-5.18, 0.08, 12.04], [-5.18, 3.42, 12.69], [-5.18, 6.04, 12.7], [-6.91, 1.56, 13.34], [-6.91, 5.61, 14.62], [-5.19, 1.14, 15.32], [-5.22, 3.73, 15.26], [-5.17, 7.09, 15.87], [-6.92, 3.19, 17.21], [-6.81, 6.59, 17.81], [-5.1, 1.33, 18.02], [-5.18, 4.65, 18.37], [-1.73, 4.56, 7.41], [-3.45, 0.25, 7.7], [-3.45, 2.66, 7.1], [-3.45, 6.28, 8.13], [-1.73, 2.44, 9.28], [-1.73, 5.71, 10.08], [-3.46, 0.56, 10.15], [-3.45, 3.82, 10.74], [-1.73, 0.08, 12.04], [-1.73, 3.42, 12.69], [-1.73, 6.04, 12.7], [-3.45, 1.56, 13.34], [-3.47, 5.59, 14.6], [-1.73, 1.13, 15.26], [-1.73, 3.74, 15.21], [-1.76, 7.09, 15.85], [-3.46, 3.26, 17.11], [-3.49, 6.56, 17.8], [-1.64, 1.53, 17.79], [-1.66, 4.81, 18.15], [-12.09, 4.56, 7.41], [-0.0, 0.25, 7.7], [-0.0, 2.66, 7.1], [0.0, 6.28, 8.13], [-12.09, 2.44, 9.28], [-12.09, 5.71, 10.08], [-0.0, 0.56, 10.15], [-0.0, 3.82, 10.74], [-12.09, 0.08, 12.04], [-12.09, 3.42, 12.69], [-12.09, 6.04, 12.7], [0.0, 1.56, 13.34], [0.01, 5.61, 14.6], [-12.07, 1.14, 15.32], [-12.02, 3.75, 15.23], [-12.09, 7.1, 15.91], [0.05, 3.3, 17.04], [-0.09, 6.79, 17.77], [-12.1, 1.51, 18.0], [-12.25, 4.91, 18.33], [-6.54, 5.7, 28.74], [-7.26, 4.08, 27.95], [-5.87, 7.27, 27.35], [-7.3, 4.04, 26.1], [-5.91, 7.23, 25.44], [-6.65, 5.6, 24.82], [-5.95, 7.21, 23.55], [-6.71, 5.59, 22.97], [-7.45, 3.92, 22.33], [-6.73, 5.67, 21.08], [-8.01, 6.81, 20.33], [-6.2, 7.03, 19.62], [-6.14, 2.69, 28.74], [-6.86, 1.08, 27.95], [-5.47, 4.26, 27.35], [-6.9, 1.04, 26.1], [-5.51, 4.22, 25.44], [-6.25, 2.59, 24.82], [-5.57, 4.16, 23.55], [-6.3, 2.53, 22.88], [-7.03, 0.93, 22.12], [-6.39, 2.48, 20.88], [-7.4, 3.98, 20.44], [-5.64, 4.14, 21.14], [-4.01, 7.5, 28.74], [-4.73, 5.89, 27.95], [-5.07, 1.26, 27.35], [-4.77, 5.85, 26.1], [-5.11, 1.21, 25.44], [-4.13, 7.4, 24.82], [-5.14, 1.18, 23.54], [-4.18, 7.41, 22.9], [-4.9, 5.76, 22.39], [-4.23, 7.41, 20.97], [-7.04, 0.94, 19.91], [-5.29, 1.15, 20.68], [-3.61, 4.5, 28.74], [-4.33, 2.88, 27.95], [-2.95, 6.07, 27.35], [-4.38, 2.84, 26.1], [-2.99, 6.02, 25.44], [-3.73, 4.39, 24.82], [-3.06, 6.0, 23.55], [-3.77, 4.34, 22.96], [-4.49, 2.72, 22.2], [-3.81, 4.38, 21.07], [-4.96, 5.81, 20.53], [-3.22, 6.0, 19.73], [-3.22, 1.49, 28.74], [-2.21, 7.69, 27.95], [-2.55, 3.06, 27.35], [-2.25, 7.65, 26.1], [-2.59, 3.01, 25.44], [-3.33, 1.39, 24.82], [-2.63, 2.94, 23.56], [-3.37, 1.34, 22.89], [-2.39, 7.55, 22.21], [-3.39, 1.36, 20.97], [-4.57, 2.79, 20.22], [-2.75, 2.9, 19.88], [-1.09, 6.3, 28.74], [-1.81, 4.69, 27.95], [-2.15, 0.05, 27.35], [-1.85, 4.65, 26.1], [-2.19, 0.01, 25.44], [-1.2, 6.2, 24.82], [-0.52, 7.79, 23.55], [-1.27, 6.19, 22.95], [-1.95, 4.53, 22.42], [-1.28, 6.2, 21.03], [-2.42, 7.62, 20.25], [-0.53, 7.48, 19.6], [-0.69, 3.29, 28.74], [-1.41, 1.68, 27.95], [-0.02, 4.86, 27.35], [-1.45, 1.64, 26.1], [-0.07, 4.82, 25.44], [-0.8, 3.19, 24.82], [-0.14, 4.76, 23.56], [-0.84, 3.11, 22.94], [-1.57, 1.49, 22.28], [-0.92, 3.03, 21.04], [-2.05, 4.5, 20.55], [-0.23, 4.62, 20.28], [-0.29, 0.28, 28.74], [0.71, 6.49, 27.95], [0.37, 1.86, 27.35], [0.67, 6.45, 26.1], [0.33, 1.81, 25.44], [-0.41, 0.18, 24.82], [0.3, 1.73, 23.55], [-0.46, 0.12, 22.94], [0.52, 6.31, 22.34], [-0.47, 0.07, 21.05], [-1.66, 1.41, 20.34], [0.11, 1.61, 19.95], [-11.98, 5.1, 28.74], [-12.7, 3.48, 27.95], [-11.32, 6.67, 27.35], [-12.74, 3.44, 26.1], [-11.36, 6.62, 25.44], [-12.1, 5.0, 24.82], [-11.42, 6.54, 23.55], [-12.16, 4.91, 22.94], [-12.89, 3.28, 22.23], [-12.1, 4.81, 21.08], [0.65, 6.22, 20.44], [-11.3, 6.57, 19.67], [-11.58, 2.09, 28.74], [-12.3, 0.47, 27.95], [-10.92, 3.66, 27.35], [-12.35, 0.44, 26.1], [-10.96, 3.62, 25.44], [-11.7, 1.99, 24.82], [-11.03, 3.53, 23.56], [-11.74, 1.91, 22.91], [-12.49, 0.3, 22.29], [-11.74, 1.9, 21.03], [-12.89, 3.21, 20.26], [-11.06, 3.37, 19.87], [-9.46, 6.9, 28.74], [-10.18, 5.29, 27.95], [-10.52, 0.65, 27.35], [-10.22, 5.25, 26.1], [-10.56, 0.61, 25.44], [-9.57, 6.8, 24.82], [-10.59, 0.54, 23.54], [-9.63, 6.74, 22.93], [-10.39, 5.1, 22.28], [-9.76, 6.73, 21.06], [-12.49, 0.32, 20.38], [-10.74, 0.4, 19.78], [-9.06, 3.89, 28.74], [-9.78, 2.28, 27.95], [-8.39, 5.47, 27.35], [-9.82, 2.24, 26.1], [-8.44, 5.42, 25.44], [-9.17, 3.79, 24.82], [-8.5, 5.34, 23.55], [-9.25, 3.7, 22.92], [-9.96, 2.08, 22.2], [-9.27, 3.59, 21.02], [-10.35, 4.99, 20.33], [-8.62, 5.26, 21.19], [-8.66, 0.89, 28.74], [-7.65, 7.09, 27.95], [-7.99, 2.46, 27.35], [-7.7, 7.05, 26.1], [-8.04, 2.41, 25.44], [-8.77, 0.78, 24.82], [-8.08, 2.35, 23.55], [-8.8, 0.75, 22.87], [-7.84, 6.96, 22.28], [-8.82, 0.61, 20.92], [-9.94, 2.01, 20.25], [-8.16, 2.36, 20.09]], "relaxed_positions_A": [[-8.63, 4.56, 7.41], [-10.36, 0.25, 7.7], [-10.36, 2.66, 7.1], [-10.36, 6.28, 8.13], [-8.63, 2.44, 9.28], [-8.63, 5.71, 10.08], [-10.36, 0.56, 10.15], [-10.36, 3.82, 10.74], [-8.63, 0.08, 12.04], [-8.63, 3.42, 12.69], [-8.63, 6.04, 12.7], [-10.36, 1.56, 13.34], [-10.35, 5.62, 14.63], [-8.65, 1.12, 15.32], [-8.64, 3.73, 15.31], [-8.63, 7.07, 15.96], [-10.37, 3.32, 17.25], [-10.38, 6.66, 17.9], [-8.71, 1.41, 17.96], [-8.62, 4.87, 18.47], [-5.18, 4.56, 7.41], [-6.91, 0.25, 7.7], [-6.91, 2.66, 7.1], [-6.91, 6.28, 8.13], [-5.18, 2.44, 9.28], [-5.18, 5.71, 10.08], [-6.91, 0.56, 10.15], [-6.91, 3.82, 10.74], [-5.18, 0.08, 12.04], [-5.18, 3.42, 12.69], [-5.18, 6.04, 12.7], [-6.91, 1.56, 13.34], [-6.91, 5.6, 14.63], [-5.18, 1.14, 15.32], [-5.21, 3.73, 15.29], [-5.17, 7.11, 15.9], [-6.93, 3.22, 17.24], [-6.82, 6.59, 17.84], [-5.09, 1.36, 18.04], [-5.18, 4.68, 18.41], [-1.73, 4.56, 7.41], [-3.45, 0.25, 7.7], [-3.45, 2.66, 7.1], [-3.45, 6.28, 8.13], [-1.73, 2.44, 9.28], [-1.73, 5.71, 10.08], [-3.46, 0.56, 10.15], [-3.45, 3.82, 10.74], [-1.73, 0.08, 12.04], [-1.73, 3.42, 12.69], [-1.73, 6.04, 12.7], [-3.45, 1.56, 13.34], [-3.47, 5.6, 14.62], [-1.73, 1.13, 15.26], [-1.73, 3.75, 15.22], [-1.75, 7.11, 15.85], [-3.44, 3.28, 17.16], [-3.47, 6.58, 17.81], [-1.66, 1.53, 17.8], [-1.65, 4.87, 18.13], [-12.09, 4.56, 7.41], [-0.0, 0.25, 7.7], [-0.0, 2.66, 7.1], [0.0, 6.28, 8.13], [-12.09, 2.44, 9.28], [-12.09, 5.71, 10.08], [-0.0, 0.56, 10.15], [-0.0, 3.82, 10.74], [-12.09, 0.08, 12.04], [-12.09, 3.42, 12.69], [-12.09, 6.04, 12.7], [0.0, 1.56, 13.34], [0.01, 5.61, 14.61], [-12.07, 1.13, 15.31], [-12.04, 3.74, 15.26], [-12.08, 7.1, 15.91], [0.04, 3.3, 17.09], [-0.07, 6.8, 17.78], [-12.14, 1.5, 18.0], [-12.25, 4.93, 18.35], [-6.55, 5.73, 28.84], [-7.27, 4.11, 28.05], [-5.88, 7.3, 27.45], [-7.31, 4.07, 26.21], [-5.93, 7.25, 25.54], [-6.66, 5.62, 24.92], [-5.96, 7.22, 23.64], [-6.72, 5.6, 23.06], [-7.43, 3.95, 22.38], [-6.71, 5.71, 21.14], [-7.98, 6.87, 20.37], [-6.14, 7.08, 19.65], [-6.15, 2.72, 28.84], [-6.87, 1.1, 28.05], [-5.48, 4.29, 27.45], [-6.91, 1.06, 26.21], [-5.53, 4.24, 25.54], [-6.26, 2.62, 24.92], [-5.57, 4.19, 23.64], [-6.31, 2.54, 22.97], [-7.02, 0.96, 22.24], [-6.4, 2.51, 20.94], [-7.37, 4.02, 20.48], [-5.62, 4.18, 21.08], [-4.03, 7.53, 28.84], [-4.75, 5.92, 28.05], [-5.09, 1.28, 27.45], [-4.79, 5.88, 26.21], [-5.13, 1.24, 25.54], [-4.14, 7.43, 24.92], [-5.16, 1.2, 23.61], [-4.19, 7.42, 22.98], [-4.91, 5.78, 22.43], [-4.24, 7.47, 21.04], [-7.05, 0.98, 19.95], [-5.3, 1.18, 20.54], [-3.63, 4.52, 28.84], [-4.35, 2.91, 28.05], [-2.96, 6.1, 27.45], [-4.39, 2.87, 26.21], [-3.0, 6.05, 25.54], [-3.74, 4.42, 24.92], [-3.06, 6.02, 23.64], [-3.78, 4.36, 23.02], [-4.52, 2.75, 22.27], [-3.81, 4.41, 21.08], [-4.95, 5.88, 20.57], [-3.23, 6.04, 19.74], [-3.23, 1.51, 28.84], [-2.22, 7.72, 28.05], [-2.56, 3.09, 27.45], [-2.26, 7.68, 26.21], [-2.6, 3.04, 25.54], [-3.34, 1.41, 24.92], [-2.65, 2.98, 23.63], [-3.39, 1.37, 22.94], [-2.4, 7.59, 22.28], [-3.41, 1.39, 20.95], [-4.62, 2.82, 20.26], [-2.79, 2.93, 19.77], [-1.1, 6.33, 28.84], [-1.82, 4.71, 28.05], [-2.16, 0.08, 27.45], [-1.87, 4.67, 26.21], [-2.21, 0.03, 25.54], [-1.22, 6.23, 24.92], [-0.54, 7.81, 23.63], [-1.27, 6.18, 23.0], [-1.97, 4.55, 22.41], [-1.28, 6.18, 21.08], [-2.42, 7.62, 20.31], [-0.54, 7.52, 19.63], [-0.71, 3.32, 28.84], [-1.43, 1.7, 28.05], [-0.04, 4.89, 27.45], [-1.47, 1.67, 26.21], [-0.08, 4.85, 25.54], [-0.82, 3.22, 24.92], [-0.14, 4.78, 23.63], [-0.86, 3.12, 23.0], [-1.58, 1.52, 22.31], [-0.89, 3.07, 21.06], [-2.05, 4.48, 20.5], [-0.22, 4.63, 20.19], [-0.31, 0.31, 28.84], [0.7, 6.52, 28.05], [0.36, 1.88, 27.45], [0.66, 6.48, 26.21], [0.32, 1.84, 25.54], [-0.42, 0.21, 24.92], [0.29, 1.76, 23.63], [-0.47, 0.13, 23.0], [0.53, 6.32, 22.38], [-0.46, 0.08, 21.08], [-1.63, 1.45, 20.34], [0.16, 1.64, 19.96], [-12.0, 5.12, 28.84], [-12.72, 3.51, 28.05], [-11.33, 6.7, 27.45], [-12.76, 3.47, 26.21], [-11.37, 6.65, 25.54], [-12.11, 5.02, 24.92], [-11.42, 6.57, 23.64], [-12.16, 4.91, 23.0], [-12.89, 3.3, 22.3], [-12.1, 4.84, 21.13], [0.62, 6.22, 20.48], [-11.28, 6.56, 19.72], [-11.6, 2.12, 28.84], [-12.32, 0.5, 28.05], [-10.93, 3.69, 27.45], [-12.36, 0.46, 26.21], [-10.97, 3.64, 25.54], [-11.71, 2.02, 24.92], [-11.01, 3.55, 23.63], [-11.74, 1.93, 22.97], [-12.5, 0.33, 22.34], [-11.71, 1.93, 21.07], [-12.84, 3.24, 20.31], [-10.96, 3.4, 19.72], [-9.47, 6.93, 28.84], [-10.19, 5.31, 28.05], [-10.53, 0.68, 27.45], [-10.23, 5.28, 26.21], [-10.57, 0.64, 25.54], [-9.59, 6.83, 24.92], [-10.59, 0.57, 23.63], [-9.64, 6.77, 23.0], [-10.37, 5.12, 22.35], [-9.74, 6.74, 21.1], [-12.44, 0.33, 20.4], [-10.71, 0.45, 19.81], [-9.07, 3.92, 28.84], [-9.79, 2.31, 28.05], [-8.41, 5.49, 27.45], [-9.84, 2.27, 26.21], [-8.45, 5.45, 25.54], [-9.19, 3.82, 24.92], [-8.51, 5.38, 23.64], [-9.23, 3.72, 23.0], [-9.94, 2.11, 22.29], [-9.24, 3.63, 21.08], [-10.34, 5.0, 20.42], [-8.58, 5.3, 21.2], [-8.67, 0.91, 28.84], [-7.67, 7.12, 28.05], [-8.01, 2.49, 27.45], [-7.71, 7.08, 26.21], [-8.05, 2.44, 25.54], [-8.79, 0.81, 24.92], [-8.08, 2.37, 23.63], [-8.79, 0.76, 22.93], [-7.84, 6.97, 22.34], [-8.79, 0.66, 20.97], [-9.91, 2.04, 20.34], [-8.13, 2.44, 20.02]], "largest_force_eV_per_A": 0.067}, "notes_on_the_results": {"warnings": ["The joined cell has rearranged, moving an atom of H in TiH₂ by 1.4 Å, and another search could end elsewhere."]}, "run_times": ["structure search with the learned potential PET-MAD and D3 (236 atoms): 354 s on 16 vCPUs (Intel Xeon).", "r²SCAN+rVV10 relaxation of a slab in our DFT code, 3 runs (80 to 236 atoms): 63 to 481 s each on 16 vCPUs (AMD EPYC).", "r²SCAN+rVV10 single point of a slab in our DFT code (236 atoms): 442 s on 60 vCPUs (AMD EPYC).", "r²SCAN+rVV10 single point of a slab in our DFT code, 2 runs (80 to 156 atoms): 55 to 136 s each on 16 vCPUs (AMD EPYC, Intel Xeon)."]}